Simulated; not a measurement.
{"formula": "VCuZn", "space_group": "I4mm", "property": "plasma frequency and Fermi velocity", "method": {"name": "r²SCAN", "program": "The DFT code and BoltzTraP2 26.3.1", "known_error": "In our tests on 28 metals, its plasma frequencies missed the measured ones by 13% in the median and were mostly too high, most of all in the magnets Fe and FeSn, at 1.7 and 2.6 times the measured."}, "notes": ["BoltzTraP2 interpolated the bands from 430 irreducible k-points. The sums over the Fermi surface are at 300 K, without spin–orbit coupling, averaged over magnetic domains. The plasma frequency is Drude's, unscreened. All electrons are taken to have one mean free path λ, which isn't calculated. Correlations that make electrons heavier are left out.", "These are the figures of the magnetic order that is given, and can change much with that order.", "The remaining notes are on the crystal's structure and ground state.", "r²SCAN's large moments on V made several metals' volumes over 5% too large in our tests."], "caution": "The crystal's structure or ground state is in some doubt; see the notes after the results.", "values": {"plasma_frequency_eV": 4.48, "rms_fermi_velocity_1e5_m_per_s": 4.91, "resistivity_times_mean_free_path_1e-16_ohm_m2": 12.9, "lowest_plasma_frequency_eV": 3.21, "highest_plasma_frequency_eV": 5.0, "resistivity_times_mean_free_path_along_best_axis_1e-16_ohm_m2": 10.5, "resistivity_times_mean_free_path_along_worst_axis_1e-16_ohm_m2": 24.0}, "structure": {"cell": {"a": 2.672, "c": 10.988}, "sites": [["V", "2a", 0, 0, 0], ["Cu", "2a", 0, 0, 0.3326], ["Zn", "2a", 0, 0, 0.6767]], "relaxed_in": "r²SCAN", "starting_structure": "a calculated one from the Alexandria database"}, "ground_state": {"method": "r²SCAN", "program": "dft", "energy_above_hull_meV_per_atom": 21, "magnetic_order": "antiferromagnetic"}, "notes_on_the_results": {"notes": ["The plasma frequency is 5.00 eV in the ab plane and 3.21 along c, with a root mean square of 4.48. On their own k-mesh, these sums have 0.42 states per eV and atom at the Fermi level.", "The resistivity times λ is 10.5 × 10⁻¹⁶ Ω m² in the ab plane and 24.0 along c, with a harmonic mean of 12.9.", "The remaining notes are on the crystal's structure and ground state.", "Only some starts reach its moments, and DFT often gives such a metal moments that the real one lacks, so this one's may not be real.", "In its magnetic order, a distortion strains the crystal by up to 0.3%, which is averaged out in the structure that is given."]}, "run_times": {"this_property": ["r²SCAN single point with band energies, 3 runs (6 atoms, 1,200 k-points, spin-polarised): from 13 s (bands at 161 k-points) to 23 s (bands at 320 k-points) on 16 vCPUs, summing to 50 s.", "BoltzTraP2, band interpolation and Boltzmann transport, 2 runs (6 atoms, 10 bands): 8 s (161 irreducible k-points) and 9 s (430 irreducible k-points) on 4 vCPUs (AMD EPYC).", "Together these used 14 vCPU-minutes."]}}